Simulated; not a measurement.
{"formula": "Zn4SeS3", "space_group": "P-43m", "property": "a dopant's or impurity's charge states, levels and formation energy", "of": {"defect": "Y on Zn's site"}, "series": ["Guests on Zn's site in Zn4SeS3 (P-43m)", "Y on Zn's site in different crystals"], "results": {"r²SCAN": {"method": {"name": "r²SCAN supercell at one k-point, searched from several starting structures in PBEsol, corrected for its size, and set against HSE06's band edges, with the energies of the states that are stable or nearly so from a larger supercell of 96 atoms", "program": "VASP 6.6.1 for the supercells and the alignment of the band edges, and our DFT code for the host's permittivities, gap in HSE06 and competing phases, with our own scripts for the search, the relaxations and the size correction", "known_error": "As it's run here, 16 levels of single donors were 0.12 eV from measured ones on average, or 39% of their mean depth. It gave no value for 4 more, which may be the harder ones. The tests of the method as it's run here weren't blind: the calculation, and our rules for which values count, were refined after results on those cases had been seen, though nothing was fitted to them. With earlier builds and no larger supercell, a blind test missed our pass mark on 20 donors, whose depths were 0.15 eV from measured ones on average (75% of the mean depth). Formation energies were checked only for 8 interstitial 3d metals in Si, and were 0.43 eV (16%) from measured ones on average, and mostly too low.", "formation_energies": "They are VASP's, all raised by 0.01 eV, which is our DFT code's difference from it on single points at a charge of +1, each with its own elements. That is because VASP's PAW files here are lighter."}, "values": {"host_band_gap_in_HSE06_eV": 3.03, "stable_charges": [1, -1], "further_charges_may_be_stable": true, "transition_levels": [{"charges": "+1/-1", "above_valence_band_eV": 2.96, "below_conduction_band_eV": 0.07}], "formation_energy_with_fermi_level_at_valence_band_top_eV": {"+1": -0.35, "-1": 5.57, "-2": 9.59}, "formation_energy_with_fermi_level_in_mid_gap_eV": 1.17, "growth_for_these_energies": {"favours_the_defect": "most", "chemical_potentials_from_elements_at_0_K_eV": {"Y": -3.08, "Zn": 0.0}, "in_equilibrium_with": ["the phases into which the crystal would decompose, in its place", "elemental Zn", "solid ZnS from the Materials Project", "solid Y₂S₃ (structure by analogy)"]}}, "bader_charges": {"method": "Bader's partition of r²SCAN's density in our DFT code, on VASP's structures and spins, in units of e. They are usually much smaller than formal charges.", "by_the_cell's_charge": {"+1": {"guest": 1.99, "atom_that_it_replaces": 0.93, "nearest_neighbours": [{"element": "Se", "count": 1, "mean_charge": -0.98, "in_the_perfect_crystal": -0.84}, {"element": "S", "count": 3, "mean_charge": -1.09, "in_the_perfect_crystal": -0.97}]}, "−1": {"guest": 1.88, "atom_that_it_replaces": 0.93, "nearest_neighbours": [{"element": "Zn", "count": 2, "mean_charge": 0.55, "in_the_perfect_crystal": 0.94}, {"element": "Se", "count": 1, "mean_charge": -1.01, "in_the_perfect_crystal": -0.84}, {"element": "S", "count": 3, "mean_charge": -1.11, "in_the_perfect_crystal": -0.97}]}}}, "second_code": {"method": "Our DFT code repeated the stable states in r²SCAN as single points on VASP's structures and spins, with its own PAW files and its own energies of the elements. It then searched each for a lower electronic state, with the spin free and the atoms held. The structures, the band edges, any change in a larger supercell and any hydrogen-like estimate are taken from the first calculation, so those aren't checked.", "levels_above_valence_band": {"(+1/−1)": {"VASP_eV": 2.96, "dft_eV": 2.97, "difference_as_percent_of_the_gap": 0.3}}, "formation_energy_from_the_elements_in_mid_gap": {"VASP_eV": -1.92, "dft_eV": -1.91, "difference_as_percent": 0.3}, "search_by_charge": {"+1": "It found no state more than 0.05 eV lower.", "−1": "It found no state more than 0.05 eV lower."}}, "g0w0": {"method": "Our DFT code ran G₀W₀ from r²SCAN, without spin–orbit coupling, on the host's own cell, with a k-mesh of 3×3×3, and on the defect's closed shells, with the supercell's 48 sites and one k-point. A closed shell's quasiparticle gives the level with the atoms held, and our own code corrects that for the cell's size, taking its charge as a point. VASP's energy of the relaxation that follows is added where an electron leaves, and subtracted where one arrives. A level that takes several electrons at once is the mean of its steps. These levels weren't converged in the cell's size or checked against measurements, and a d or f level can depend strongly on the functional from which G₀W₀ starts.", "host's_gap_eV": 3.4, "levels": {"(+1/−1)": {"r²SCAN's_level_as_percent_of_HSE06's_gap": 98, "G₀W₀'s_level_above_its_valence_band_eV": 3.34, "as_percent_of_its_gap": 98, "steps": [{"from_charge": 1, "to_charge": 0, "G₀W₀'s_level_with_the_atoms_held_eV": 4.15, "r²SCAN's_relaxation_energy_eV": 0.56, "change_in_a_larger_supercell_eV": -0.06}, {"from_charge": -1, "to_charge": 0, "G₀W₀'s_level_with_the_atoms_held_eV": 2.13, "r²SCAN's_relaxation_energy_eV": 0.98, "change_in_a_larger_supercell_eV": 0.03}]}}}}, "HSE06": {"method": {"name": "HSE06 supercell at one k-point, with the atoms relaxed from where r²SCAN left them after a search in PBEsol, and corrected for its size, with r²SCAN's changes of energy in a larger supercell of 96 atoms", "program": "Our DFT code, after the semilocal runs in VASP 6.6.1, with our own scripts for the search, the relaxations and the size correction", "known_error": "As it's run here, 19 levels of single donors were 0.10 eV from measured ones on average, or 32% of their mean depth. It gave no value for 1 more, which may be the harder ones. The tests of the method as it's run here weren't blind: the calculation, and our rules for which values count, were refined after results on those cases had been seen, though nothing was fitted to them. With an earlier build of VASP, no larger supercell and the atoms held, a blind test missed our pass mark on 20 donors, whose depths were 0.13 eV from measured ones on average (59% of the mean depth)."}, "values": {"host_band_gap_eV": 3.03, "stable_charges": [1, 0], "transition_levels": [{"charges": "+1/0", "rests_on": "a hydrogen-like model with r²SCAN's band mass", "above_valence_band_eV": 3.0, "below_conduction_band_eV": 0.03, "kind": "shallow donor"}]}}, "DD-RSH-CAM": {"method": {"name": "DD-RSH-CAM supercell at one k-point, with the atoms relaxed from where r²SCAN left them after a search in PBEsol, and corrected for its size, with r²SCAN's changes of energy in a larger supercell of 96 atoms", "program": "Our DFT code, after the semilocal runs in VASP 6.6.1, with our own scripts for the search, the relaxations and the size correction", "known_error": "As it's run here, 20 levels of single donors were 0.15 eV from measured ones on average, or 50% of their mean depth, and mostly too deep. The tests of the method as it's run here weren't blind: the calculation, and our rules for which values count, were refined after results on those cases had been seen, though nothing was fitted to them. With an earlier build of VASP, no larger supercell and the atoms held, a blind test missed our pass mark on 17 donors, whose depths were 0.19 eV from measured ones on average (79% of the mean depth)."}, "values": {"host_band_gap_eV": 3.71, "stable_charges": [1, 0, -1], "transition_levels": [{"charges": "+1/0", "above_valence_band_eV": 3.46, "below_conduction_band_eV": 0.24}, {"charges": "0/-1", "above_valence_band_eV": 3.48, "below_conduction_band_eV": 0.22}], "capture_of_a_carrier": {"charge_before": 0, "captures": "hole", "zero_phonon_line_eV": 3.46, "relaxation_energy_eV": 0.73, "mean_phonon_energy_meV": 26, "huang_rhys_factor": 28.0, "classical_barrier_to_nonradiative_capture_eV": 2.56, "emission_peak_if_radiative_eV": 2.73, "emission_width_at_300_K_eV": 0.48}}}}, "agreement": "The functionals r²SCAN, HSE06 and DD-RSH-CAM agree that this defect can turn positive (a donor level), but not on whether it can also turn negative (an acceptor level): in r²SCAN it is stable at a charge of +1 and −1; in HSE06 at +1 and 0; in DD-RSH-CAM at +1, 0 and −1. A level counts here however deep it is, and needn't dope the crystal. Further charges may be stable in r²SCAN. The one level that can be compared is (+1/0): HSE06 and DD-RSH-CAM put it 99% and 93% of the way up their gaps, and differ by 6% of the gap. In HSE06 it is taken as shallow, with a hydrogen-like model's depth. These results aren't independent: the hybrids start from r²SCAN's structures and spins, or from each other's, and try no other charge, and r²SCAN takes HSE06's band edges.", "formation_energy_from_the_elements_in_mid_gap": {"about": "The guest comes from its element at 0 K, and any atom that it replaces returns to its own, so no compound limits their chemical potentials. The Fermi level is in the middle of HSE06's gap, and each method has its own lowest charge there. The elements have r²SCAN's structures and magnetic orders in each method, but for weak moments and moves worth under 0.05 eV, and any change that r²SCAN found in a larger supercell is added in each. Unless it's noted otherwise, the r²SCAN and rev-vdW-DF2 values are VASP's, shifted by our DFT code's difference from it on single points in r²SCAN. The HSE06 value comes from the same code and supercells as its levels, with no dispersion forces. The rev-vdW-DF2 value comes from single points in VASP on r²SCAN's structures and spins, at each charge within 0.5 eV of the lowest in r²SCAN. HSE06's and rev-vdW-DF2's formation energies haven't been checked against measurements. HSE06's value rests on elemental Y, and a hybrid is poorly suited to a metal with partly filled d bands.", "r²SCAN": {"program": "VASP, shifted towards our DFT code", "charge": 1, "energy_eV": -1.91}, "HSE06": {"program": "our DFT code", "charge": 1, "energy_eV": -1.78, "by_charge_with_fermi_level_at_valence_band_top_eV": {"+1": -3.3}}, "rev-vdW-DF2": {"program": "VASP, shifted towards our DFT code", "charge": 1, "energy_eV": -1.64}, "agreement": {"on_the_sign": "they agree", "spread_eV": 0.27, "spread_as_percent_of_the_mean_size": 15}}, "explaining_quantities": {"about": "These are for the first supercell, and the charges that came out stable, except those whose energy is only an estimate. Each functional relaxes from the last one's structure, and stops once it's predicted to gain under 8 meV more (16 in r²SCAN, after its first step), so distances may be a few hundredths of an Å off its own minimum, or still the last one's. One k-point can split bonds that should be equal, by as much as 6% for a soft centre in a narrow gap, and so a splitting of that size doesn't show a real distortion. A guest's move off its site may be false too. Orbitals are Kohn–Sham ones at the supercell's one k-point, which misses the band edges, and count from that functional's own valence-band top with no correction for the cell's charge, so they aren't transition levels. The nearest atoms needn't all be bonded.", "host_band_edges_on_r²SCAN's_structure_with_the_mean_potentials_aligned": {"r²SCAN": {"valence_band_top_eV": 0.0, "conduction_band_bottom_eV": 2.4}, "HSE06": {"valence_band_top_eV": -0.42, "conduction_band_bottom_eV": 2.62}}, "host_static_permittivity_in_r²SCAN_principal_values": [8.8, 8.8, 8.8], "r²SCAN": {"moments_and_shares": "within VASP's atomic spheres", "nearest_atoms_of_the_replaced_atom_Å": {"S": [2.34, 2.34, 2.34], "Se": [2.42]}, "by_charge": {"+1": {"no_atom_moved_in_this_functional": true, "nearest_atoms_Å": {"S": [2.58, 2.58, 2.58], "Se": [2.68]}, "guest_off_its_site_Å": 0.09, "largest_move_of_a_host_atom_Å": 0.27, "the_cell's_moment_μB": 0, "highest_filled_orbital": {"eV": -0.54, "percent_on_the_guest": 1}, "lowest_empty_orbital": {"eV": 3.23, "percent_on_the_guest": 74}}, "-1": {"nearest_atoms_Å": {"S": [2.59, 2.61, 2.62], "Se": [2.79], "Zn": [2.97, 3.09]}, "guest_off_its_site_Å": 0.24, "largest_move_of_a_host_atom_Å": 0.85, "the_cell's_moment_μB": 0, "highest_filled_orbital": {"eV": 1.52, "percent_on_the_guest": 17}, "lowest_empty_orbital": {"eV": 3.36, "percent_on_the_guest": 52}}}}, "HSE06": {"moments_and_shares": "Hirshfeld's and Voronoi's, in our DFT code", "nearest_atoms_of_the_replaced_atom_Å": {"S": [2.34, 2.34, 2.34], "Se": [2.42]}, "by_charge": {"+1": {"nearest_atoms_Å": {"S": [2.57, 2.57, 2.58], "Se": [2.68]}, "guest_off_its_site_Å": 0.08, "largest_move_of_a_host_atom_Å": 0.26, "the_cell's_moment_μB": 0, "highest_filled_orbital": {"eV": -0.56, "percent_on_the_guest": 0}, "lowest_empty_orbital": {"eV": 3.96, "percent_on_the_guest": 49}}}}, "DD-RSH-CAM": {"moments_and_shares": "Hirshfeld's and Voronoi's, in our DFT code", "nearest_atoms_of_the_replaced_atom_Å": {"S": [2.34, 2.34, 2.34], "Se": [2.42]}, "by_charge": {"+1": {"nearest_atoms_Å": {"S": [2.56, 2.56, 2.57], "Se": [2.68]}, "guest_off_its_site_Å": 0.09, "largest_move_of_a_host_atom_Å": 0.25, "the_cell's_moment_μB": 0, "highest_filled_orbital": {"eV": -0.55, "percent_on_the_guest": 1}, "lowest_empty_orbital": {"eV": 4.57, "percent_on_the_guest": 27}}, "0": {"nearest_atoms_Å": {"S": [2.57, 2.57, 2.58], "Se": [2.8]}, "guest_off_its_site_Å": 0.36, "largest_move_of_a_host_atom_Å": 0.34, "the_cell's_moment_μB": 1, "moment_on_the_guest_μB": 0.29, "highest_filled_orbital": {"eV": 2.78, "percent_on_the_guest": 25}, "lowest_empty_orbital": {"eV": 4.55, "percent_on_the_guest": 17}}, "-1": {"nearest_atoms_Å": {"S": [2.58, 2.58, 2.6], "Se": [2.76], "Zn": [3.02, 3.11]}, "guest_off_its_site_Å": 0.25, "largest_move_of_a_host_atom_Å": 0.76, "the_cell's_moment_μB": 0, "highest_filled_orbital": {"eV": 2.05, "percent_on_the_guest": 12}, "lowest_empty_orbital": {"eV": 4.72, "percent_on_the_guest": 33}}}}}, "structure": {"host": {"relaxed_in": "r²SCAN", "relaxed_by": "our DFT code", "cell": {"a": 5.459}, "sites": [["Zn", "4e", 0.2564, 0.2564, 0.2564], ["Se", "1a", 0, 0, 0], ["S", "3c", 0, 0.5, 0.5]], "starting_structure": "an ordered model of a disordered alloy, made by putting other elements into a structure from the Materials Project or the Crystallography Open Database and relaxing it with the learned potential PET-OMat"}, "defect_in_r²SCAN": {"supercell_vectors_Å": [[-5.459, -5.459, 5.459], [-5.459, 5.459, 5.459], [-5.459, 0.0, -10.918]], "the_16_nearest_atoms_from_the_guest_by_charge_Å": {"+1": [["S", 1.42, -1.61, 1.44], ["S", 1.4, 1.45, -1.61], ["S", -1.62, 1.43, 1.41], ["Se", -1.57, -1.53, -1.55], ["Zn", 2.66, 2.69, -0.02], ["Zn", 2.67, -0.02, 2.69], ["Zn", -0.05, 2.68, 2.68], ["Zn", 2.66, -0.06, -2.91], ["Zn", 2.67, -2.93, -0.05], ["Zn", -2.94, -0.06, 2.66], ["Zn", -0.1, 2.69, -2.93], ["Zn", -0.07, -2.93, 2.69], ["Zn", -2.94, 2.69, -0.08], ["Zn", -0.05, -2.89, -2.89], ["Zn", -2.91, -2.89, -0.03], ["Zn", -2.92, -0.01, -2.9]], "-1": [["S", 1.29, -1.82, 1.32], ["S", 1.33, 1.36, -1.78], ["S", -1.86, 1.33, 1.28], ["Se", -1.68, -1.56, -1.59], ["Zn", 0.34, 2.09, 2.08], ["Zn", 2.13, 0.28, 2.22], ["Zn", 2.37, 2.43, 0.08], ["Zn", 2.6, -0.21, -2.98], ["Zn", 2.63, -2.98, -0.2], ["Zn", -0.2, 2.63, -2.98], ["Zn", -0.21, -2.99, 2.66], ["Zn", -3.04, -0.15, 2.61], ["Zn", -3.11, 2.63, -0.16], ["Zn", -0.19, -2.91, -2.96], ["Zn", -3.02, -2.92, -0.09], ["Zn", -3.04, -0.06, -2.94]]}}}, "notes": {"on all the methods": ["Charges from +1 to −3 were calculated, in a supercell of 48 atoms whose images lie 9.5 Å apart. There, at one mean-value k-point, away from Γ, VASP relaxed 42 defect structures with PBEsol, and then, with r²SCAN, the best at each charge that the defect held. A relaxation stops, often at its first step in the second functional, once it is predicted to gain under 4 meV more in the first or 8 meV in the second (16 after its first step), and that gain is counted. One that runs out of steps may have up to 50 meV left. The size correction (after Kumagai and Oba) uses a static permittivity of 8.8. Of the structures in PBEsol, 12 began from random distortions, at charges of +1, 0 and −1. Where PBEsol left other forms near the best there, the lowest few were relaxed in r²SCAN too. Last, ten in PBEsol began from the best structure of a nearby charge. That stage found no clearly lower state that is counted. Since the first supercell's size can decide between close structures, two more of them, at a charge of −1, were relaxed in r²SCAN in a larger one too. No clearly lower state came of that.", "Only the nearest neighbours are listed, so longer bonds may be left out.", "Every value leaves out spin–orbit coupling, which in r²SCAN narrows the host's gap by 0.05 eV (2%).", "The host was relaxed with its symmetry kept. On a coarser k-mesh that both codes took, VASP's gap with the supercell's PAW files differs from our DFT code's in HSE06 by −0.020 eV (−0.7%), and in DD-RSH-CAM by −0.018 eV (−0.5%).", "DD-RSH-CAM's share of exact exchange comes from the electronic permittivity in r²SCAN, and wasn't made self-consistent. Fitted to the screening in the random-phase approximation on r²SCAN's bands, its inverse range is 1.28 Å⁻¹.", "The search can still miss a lower structure. In 91 settled defects of a random sample, twelve further random starting structures at each charge that they held lowered the least energy at some Fermi level by over 0.1 eV in 11, in r²SCAN's first supercell. The median of those falls was 0.4 eV (17% of the gap), and the largest 1.9 eV. Counting unstable charges too, 27 of 424 states fell by over 0.1 eV. This record's values include no such further random structures.", "To scale any error here, 0.1 eV is 3.3% of this crystal's gap in HSE06. The tests and other runs of ours that the methods' notes cite mostly used earlier builds of the programs."], "on r²SCAN": ["Aligned by the mean electrostatic potential, HSE06's valence-band top lies 0.42 eV below r²SCAN's, and its conduction-band bottom 0.22 eV above r²SCAN's, whose gap is 2.40 eV with the supercell's settings. Unless it is said below, a deep level stays put while those edges move, so its depth changes by that edge's shift.", "With r²SCAN, VASP also relaxed the states that are stable or nearly so in a larger supercell, of 96 atoms whose images lie 13.4 Å apart, and corrected them likewise. That changed their energies by −0.02 eV at +1, −0.08 eV at 0, −0.08 eV at 0 with the electron trapped and −0.05 eV at −1. The results include those changes, while the structures are the first cell's. Any other charge takes the change of the nearest one that was repeated without a trapped carrier. Counting from the valence-band top, the first cell alone gave (+1/−1) at 2.98 eV.", "The level (+1/−1) takes more than one electron at once, but there the charge 0 lies 0.00 eV higher with its electron self-trapped (and its self-interaction taken out), so near that a negative U isn't shown.", "At a charge of +1, it has 3 S at 2.58 Å and 1 Se at 2.68 Å, where Zn had 3 S at 2.34 Å and 1 Se at 2.42 Å. At a charge of −1, it has 3 S at 2.61 Å, 1 Se at 2.79 Å and 2 Zn at 2.97 to 3.09 Å, where Zn had 3 S at 2.34 Å and 1 Se at 2.42 Å, and one Zn atom has moved 0.8 Å towards the defect's site.", "These energies put the crystal 8 meV per atom above its competing phases of other formulas, which is within the functional's error, so it is taken as level with them, which narrows the chemical potentials' range or fixes them.", "These further numbers aren't settled. The distortion that traps the electron costs 0.85 eV, so that its light would peak at 2.12 eV.", "With the Fermi level at the valence-band top, the formation energy is 2.62 eV at a charge of 0 and 13.00 eV at −3. By these runs those charges are never stable, and in a larger cell the defect may not keep −3.", "With the Fermi level less than 0.35 eV above the valence-band top its energy is below zero, so it would form until it had pushed the Fermi level back.", "The level (+1/−1) lies so near the conduction-band bottom that the charge −1 may not be stable. Where Y has a partly filled d shell, its levels are less sure, since r²SCAN misplaces such a shell. HSE06 often makes so wide a gap too narrow, by a few tenths of an eV or, in the widest, by over 2 eV, so levels may lie further from one edge or both than is given, and one just inside the true gap may be missed. The edges' error also passes into the formation energies of charged states, and of those with a shallow or localised carrier.", "The chemical potentials rest on energies at 0 K in r²SCAN, by our DFT code, of the elements, the host and any competing phases, each relaxed within its symmetry and searched for lower magnetic states in small cells. Those phases were picked from lists of known and predicted crystals by earlier calculations and learned potentials' estimates, so one may have been missed. Unmeasured cells that seem to be only the host with a little of the guest weren't counted.", "This Y has its usual valence at a charge of +1, so at −1 the last electrons may be trapped on the host's atoms beside it."], "on HSE06": ["Our DFT code then relaxed the perfect cell and six of the defect's structures in HSE06, on the same lattice. The perfect cell's atoms hardly moved. The valence-band top and the gap of 3.03 eV are HSE06's by our DFT code for the crystal's own cell, whose atoms were relaxed likewise, but on a k-mesh and with its symmetry kept. That hardly changed the gap.", "At each structure's end our DFT code searched for a lower electronic state, with the net spin free. The atoms were held in that search, so it can miss a state that is lower only once they have moved. For the states that count it found none more than 0.03 eV lower.", "With r²SCAN, VASP also relaxed the states that are stable or nearly so in a larger supercell, of 96 atoms whose images lie 13.4 Å apart, and corrected them likewise. That changed their energies by −0.02 eV at +1, −0.08 eV at 0 and −0.05 eV at −1. HSE06 wasn't run in that cell, and its energies at those charges are given the same changes. Any other charge takes the change of the nearest one that was repeated without a trapped carrier. Where its own electron is spread and not trapped, that state takes the change of the one without it.", "As the Fermi level rises through the gap, the defect's charge goes from +1 to 0. (+1/0) is shallow: no deeper state of its electron was found, and a hydrogen-like model with a calculated band mass of 0.19 free-electron masses binds it by roughly 0.034 eV. No negative state was found to be stable in the gap (though −1 misses by only 0.02 eV).", "Counting from the valence-band top, the study from r²SCAN's energies, in the same gap, has (+1/−1) at 2.96 eV.", "At a charge of +1, it has 3 S at 2.57 Å and 1 Se at 2.68 Å, where Zn had 3 S at 2.34 Å and 1 Se at 2.42 Å.", "At a charge of −1 it can rearrange, but the best such structure that was found misses being stable by 0.02 eV where it comes nearest: it has 3 S at 2.59 Å, 1 Se at 2.79 Å and 2 Zn at 2.97 to 3.08 Å, where Zn had 3 S at 2.34 Å and 1 Se at 2.42 Å, and lies 0.3 Å off the site, and one Zn atom has moved 0.8 Å towards the defect's site.", "The defect's own relaxation in HSE06 gained 0.00 eV at +1, 0.02 eV at 0, 0.02 eV at −1, 0.03 eV at −2 and 0.02 eV at −3.", "A shallow level's depth isn't the hybrid's own, since the model takes the mass and permittivity that the study in r²SCAN used. HSE06 often makes so wide a gap too narrow, by a few tenths of an eV or, in the widest, by over 2 eV, so levels may lie further from one edge or both than is given, and one just inside the true gap may be missed."], "on DD-RSH-CAM": ["Our DFT code then relaxed the perfect cell and six of the defect's structures in DD-RSH-CAM, on the same lattice. The perfect cell's atoms hardly moved. The valence-band top and the gap of 3.71 eV are DD-RSH-CAM's by our DFT code for the crystal's own cell, whose atoms were relaxed likewise, but on a k-mesh and with its symmetry kept. That widened the gap by 0.01 eV. DD-RSH-CAM's share of exact exchange falls from 100% at short range to 18% at long range, which is the inverse of the crystal's electronic permittivity, and is half way between at 0.4 Å.", "At each structure's end our DFT code searched for a lower electronic state, with the net spin free. The atoms were held in that search, so it can miss a state that is lower only once they have moved. For the states that count it found none more than 0.03 eV lower.", "With r²SCAN, VASP also relaxed the states that are stable or nearly so in a larger supercell, of 96 atoms whose images lie 13.4 Å apart, and corrected them likewise. That changed their energies by −0.02 eV at +1, −0.08 eV at 0 and −0.05 eV at −1. DD-RSH-CAM wasn't run in that cell, and its energies at those charges are given the same changes. Any other charge takes the change of the nearest one that was repeated without a trapped carrier. Where its own electron is spread and not trapped, that state takes the change of the one without it.", "As the Fermi level rises through the gap, the defect's charge goes from +1 to 0, then −1. (+1/0) lies 3.46 eV above the valence-band top and 0.24 eV below the conduction-band bottom. (0/−1) lies 3.48 eV above the valence-band top and 0.22 eV below the conduction-band bottom.", "Counting from the valence-band top, the study from r²SCAN's energies, in HSE06's gap of 3.0 eV, has (+1/−1) at 2.96 eV. That puts (+1/−1) 0.07 eV below HSE06's conduction-band bottom.", "At a charge of +1, it has 3 S at 2.56 Å and 1 Se at 2.68 Å, where Zn had 3 S at 2.34 Å and 1 Se at 2.42 Å. At a charge of 0, with one unpaired electron, it has 3 S at 2.57 Å and 1 Se at 2.80 Å, where Zn had 3 S at 2.34 Å and 1 Se at 2.42 Å, and lies 0.4 Å off the site. At a charge of −1, it has 3 S at 2.59 Å, 1 Se at 2.76 Å and 2 Zn at 3.02 to 3.11 Å, where Zn had 3 S at 2.34 Å and 1 Se at 2.42 Å, and lies 0.3 Å off the site, and one Zn atom has moved 0.8 Å towards the defect's site.", "The defect's own relaxation in DD-RSH-CAM gained 0.01 eV at +1, 0.04 eV at 0, 0.06 eV at −1, 0.07 eV at −2 and 0.10 eV at −3.", "At a charge of 0 the defect can capture a hole from the valence-band top, which frees 3.46 eV. The atoms then move, by 5.0 amu^½ Å in mass-weighted distance, and give 0.73 eV to phonons, so the emission peaks at 2.73 eV. Of that relaxation, 0.11 eV is the correction for the cell's size, mostly for the ions' polarisation beyond it. The motion and its forces are only those within the cell. By the forces that set off that motion, the phonons' mean energy is 26 meV, and so the Huang–Rhys factor is 28. That makes the band 0.32 eV wide at half its height in the cold, and 0.48 eV at 300 K. The two states' parabolas cross 2.6 eV up, which is the classical barrier to capture without light. Any error in DD-RSH-CAM's gap passes into these energies. Stiff modes rule the phonons' mean energy, so the Huang–Rhys factor is a lower bound. This hybrid's light, as it's calculated here, wasn't checked against measurement.", "The charge 0 is stable by only 0.01 eV, which is within this method's error, so it may not be stable at all."]}, "run_times": ["HSE06 single point, with a search for lower states, in our DFT code (48 atoms): 111 s on 8 vCPUs (AMD EPYC).", "HSE06 relaxation, with a search for lower states, in our DFT code, 7 runs (48 atoms): 55 to 329 s each on 8 vCPUs (AMD EPYC, Intel Xeon).", "HSE06 band edges of the host in our DFT code (8 atoms): 5 s on 16 vCPUs (AMD EPYC).", "HSE06 relaxation of the host's own cell in our DFT code (8 atoms): 12 s on 8 vCPUs (AMD EPYC).", "HSE06 band edges of the host in our DFT code (8 atoms): 9 s on 8 vCPUs (AMD EPYC).", "DD-RSH-CAM single point, with a search for lower states, in our DFT code, 2 runs (48 atoms): 103 to 128 s each on 8 vCPUs (AMD EPYC, Intel Xeon).", "DD-RSH-CAM relaxation, with a search for lower states, in our DFT code, 7 runs (48 atoms): 63 to 446 s each on 8 vCPUs (AMD EPYC).", "DD-RSH-CAM band edges of the host in our DFT code (8 atoms): 8 s on 16 vCPUs (AMD EPYC).", "DD-RSH-CAM relaxation of the host's own cell in our DFT code (8 atoms): 11 s on 8 vCPUs (AMD EPYC).", "DD-RSH-CAM band edges of the host in our DFT code (8 atoms): 12 s on 8 vCPUs (AMD EPYC).", "HSE06 single point of a reference in our DFT code, 2 runs (2 atoms): 15 to 20 s each on 8 vCPUs (AMD EPYC).", "r²SCAN single point, with a search for lower states, in our DFT code, 3 runs (48 atoms): 29 to 53 s each on 8 vCPUs (AMD EPYC, Intel Xeon).", "r²SCAN single point of a reference in our DFT code, 2 runs (2 atoms): 4 to 9 s each on 8 vCPUs (AMD EPYC).", "G₀W₀ of the host in our DFT code (8 atoms): 8 s on 16 vCPUs (AMD EPYC).", "G₀W₀ of a doped supercell in our DFT code, 2 runs (48 atoms): 92 to 148 s each on 16 vCPUs (AMD EPYC, Intel Xeon)."]}